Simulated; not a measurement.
{"material": "HfO2 with Ba on 3.12% of the cation sites and compensating vacancies on 1.56% of the O sites, as a (001) film at +3% biaxial strain", "wanted": "its permittivity, stiffness and piezoelectric constants", "series": ["Fluorite oxides with 1 Ba on cation sites and 1 anion vacancy, in a cell of 32 formula units, as a (001) film at +3% strain: the host changes", "HfO2 with 1 X on cation sites and 1 anion vacancy, in a cell of 32 formula units, as a (001) film at +3% strain: the element X changes", "HfO2 with 1 Ba on cation sites and 1 anion vacancy, in a cell of 32 formula units, as a (001) film: the strain changes"], "method": "Plane-wave PAW DFT in our DFT code, at 0 K, in a neutral periodic cell of 32 formula units, Hf31BaO63, with a smooth cutoff centred at 570 eV (510 in HSE06). Structures were searched with the learned potential PET-MAD, and relaxed on the forces of r²SCAN+rVV10. The cations are in one fixed quasi-random arrangement. Vacancies and guest anions are on the lowest sites that a search of each stress-free phase found. The search for the tetragonal phase leans against forms in which Hf and Zr lose their eighth bond, so such a form can lie lower. The film is a bulk cell with no surfaces, whose plane is held at this strain from the same composition's stress-free polar phase (positive is tensile). It can stretch and shear out of that plane. The other phases are clamped to that plane, each in the lowest of the orientations that fit it best. One that wasn't found may last in an orientation that fits less well. Values in r²SCAN, PBEsol and LDA are each relaxed again in that functional, on its own lattice. Gaps are between the last filled and the first empty level on four k-points that include Γ, after a search for lower electronic states, and HSE06's are on the r²SCAN+rVV10 structures. Optical permittivities and Born charges are by perturbation theory, on k-points that our DFT code refines. The ions' harmonic response, the stiffness and the Berry phases are by finite differences on the k-point (¼, ¼, ¼).", "definitions": "Permittivities are relative and at fixed strain, stiffnesses are at fixed field, and piezoelectric constants are the proper ones. All are those of one domain, with no part from moving walls, hopping defects or a change of phase. Axes 1, 2 and 3 are x, y and z, which lie along or near each cell's a, b and c. In the polar phase a is the long axis, and c points along the polarisation as counted from the fluorite structure. The tetragonal phase has a cell like the fluorite's, and its fourfold axis is that of its largest shift, which is usually a. d33f is along the normal of the film, with the plane across it clamped. A mean is a third of the trace. Stiffnesses are the slopes of the stress in the strained state, and C13 is that of σ3. The effective polar frequency is that at which one vibration with all the Born charges' strength would give the ions' part of the permittivity. The shifts are means along axis 3, for a field or a strain along it, and linearity is tested only there. Coordinations are Hoppe's effective ones.", "known_errors": ["Mean errors of r²SCAN+rVV10 against measurements at room temperature, with marks that were set beforehand: monoclinic and polar fluorites' static permittivity, 17% on 4 values (mark 25%); bulk yttria-stabilised zirconia's static permittivity, 21% on 4 values (mark 20%) and 44% on 1 change with doping, which misses; doped tetragonal and cubic films' static permittivity, 41% on 6 values (mark 25%), which misses; yttria-stabilised zirconia's optical permittivity, 9% on 1 value (mark 10%).", "For HfO2 and its alloys alone, the sizes were off by these amounts: static permittivity −31 to +145% (8 values).", "For ZrO2 and its alloys alone, the sizes were off by these amounts: static permittivity −11 to +27% (6 values); optical permittivity +9% (1 value).", "Laboratories differ by up to about half on these permittivities. Stiffnesses, piezoelectric constants, strained films and uncompensated vacancies weren't checked against measurements.", "Against denser k-meshes, in one or two doped cells, the semilocal permittivities, stiffnesses and e33 moved by 0.2% at most, and the shears' e by under 2%, but the one k-point splits tetragonal HfO2's two equal principal values by up to 6%.", "In 16 polar cells VASP, along our DFT code's patterns of shifts, differed on average by 2.9% in the ions' part of ε33, 3.7% in e33 and 0.6% in C33.", "In 3 doped hafnias, the standard deviation between two or three quasi-random arrangements was 0 to 2% in the monoclinic phase's mean static permittivity, 1 to 5% in the polar one's, 18 to 39% in the tetragonal one's and 7 to 43% in e33.", "In 5 doped zirconias, the standard deviation between two or three quasi-random arrangements was 0 to 1% in the monoclinic phase's mean static permittivity, 1 to 10% in the polar one's, 2 to 7% in the tetragonal one's and 3 to 32% in e33."], "doubts": ["Some of these results are doubtful; see the notes after them."], "phases": {"polar orthorhombic (Pca2₁)": {"mean_static_permittivity": {"r²SCAN+rVV10": 26.4, "PBEsol": 28.6, "LDA": 25.5}, "static_permittivity_normal_to_the_film": {"r²SCAN+rVV10": 28.3, "PBEsol": 30.7, "LDA": 25.5}, "static_permittivity_11_22_33": {"r²SCAN+rVV10": [20.9, 30.0, 28.3], "PBEsol": [22.3, 32.8, 30.7], "LDA": [21.8, 29.0, 25.5]}, "mean_optical_permittivity": {"r²SCAN+rVV10": 4.67, "PBEsol": 5.07, "LDA": 5.12}, "e33_C_per_m2": {"r²SCAN+rVV10": -3.12, "PBEsol": -3.34, "LDA": -2.44}, "e31_C_per_m2": {"r²SCAN+rVV10": -5.51, "PBEsol": -6.0, "LDA": -3.45}, "e32_C_per_m2": {"r²SCAN+rVV10": -3.01, "PBEsol": -3.3, "LDA": -2.26}, "e15_C_per_m2": {"r²SCAN+rVV10": -0.94, "PBEsol": -0.98, "LDA": -0.72}, "e24_C_per_m2": {"r²SCAN+rVV10": 0.05, "PBEsol": 0.06, "LDA": 0.3}, "d33f_pm_per_V": {"r²SCAN+rVV10": -11.18, "PBEsol": -14.29, "LDA": -7.66}, "C11_C22_C33_GPa": {"r²SCAN+rVV10": [31, 305, 302], "PBEsol": [-6, 280, 280], "LDA": [209, 334, 326]}, "C23_C13_C12_GPa": {"r²SCAN+rVV10": [70, -18, -29], "PBEsol": [60, -31, -45], "LDA": [97, 61, 47]}, "C44_C55_C66_GPa": {"r²SCAN+rVV10": [81, 41, 87], "PBEsol": [74, 31, 80], "LDA": [83, 62, 96]}, "gap_eV": {"r²SCAN+rVV10": 4.2, "PBEsol": 3.69, "LDA": 3.58, "HSE06": 5.28}, "lattice_constants_A": {"r²SCAN+rVV10": [5.41, 5.17, 4.997], "PBEsol": [5.406, 5.171, 4.994], "LDA": [5.358, 5.128, 4.934]}, "no_value": {"r²SCAN": "It relaxed to a structure nearer to the monoclinic phase. It ended 0.15 Å rms from the pure monoclinic phase, with 0 atoms over 0.7 Å from its sites, and 15% of the way to the tetragonal phase."}, "what_explains_them_in_r²SCAN+rVV10": {"angles_deg": [90.2, 89.8, 90.0], "volume_per_cation_site_A3": 34.94, "density_g_per_cm3": 9.919, "by_element": {"Ba": {"coordination": 7.0, "bond_A": 2.624, "bader_charge_e": 1.54, "mean_born_charge_e": 2.82, "shift_against_O_pm_per_MV_per_cm": 0.72, "shift_against_O_pm_per_percent_of_strain": -2.84}, "Hf": {"coordination": 6.3, "bond_A": 2.135, "bader_charge_e": 2.73, "mean_born_charge_e": 5.18, "shift_against_O_pm_per_MV_per_cm": 1.07, "shift_against_O_pm_per_percent_of_strain": -2.0}, "O": {"coordination": 3.2, "bond_A": 2.137, "bader_charge_e": -1.37, "mean_born_charge_e": -2.59}}, "mean_stress_in_the_plane_GPa": 10.5, "anions'_mean_polar_shift_A": 0.237, "vacancies'_and_guest_anions'_sites": [{"what": "anion vacancy", "bonded_sites": ["Ba", "Hf", "Hf"], "nearest_dopant_A": 2.1}], "effective_polar_frequency_per_cm": 261, "ions'_part_of_the_permittivity_33": {"linear": 23.7, "between fields of ±1 MV/cm": 23.7}, "with_the_ions_clamped": {"e33_C_per_m2": 0.5, "C33_GPa": 411}, "ions'_part_of_e33_C_per_m2": {"linear": -3.62, "between strains of ±0.5%": -3.68}}}, "tetragonal (P4₂/nmc)": {"not_found": "It distorted past our own limits for counting it as that phase. It ended 0.41 Å rms from the pure tetragonal phase, with 4 atoms over 0.7 Å from its sites, and 40% of the way to the polar phase."}, "monoclinic (P2₁/c)": {"orientation": "It has its long axis (when stress-free) in the film's plane and its twofold axis in the film's plane.", "mean_static_permittivity": {"r²SCAN+rVV10": 18.1, "r²SCAN": 18.6, "PBEsol": 19.1, "LDA": 18.1}, "static_permittivity_normal_to_the_film": {"r²SCAN+rVV10": 19.5, "r²SCAN": 20.0, "PBEsol": 20.7, "LDA": 19.7}, "static_permittivity's_principal_values": {"r²SCAN+rVV10": [15.4, 19.0, 19.8], "r²SCAN": [16.0, 19.7, 20.3], "PBEsol": [16.4, 20.0, 20.8], "LDA": [15.4, 18.9, 19.8]}, "mean_optical_permittivity": {"r²SCAN+rVV10": 4.54, "r²SCAN": 4.51, "PBEsol": 4.91, "LDA": 4.94}, "gap_eV": {"r²SCAN+rVV10": 4.54, "r²SCAN": 4.57, "PBEsol": 3.96, "LDA": 3.9, "HSE06": 5.65}, "lattice_constants_A": {"r²SCAN+rVV10": [5.41, 5.17, 5.086], "r²SCAN": [5.427, 5.184, 5.103], "PBEsol": [5.406, 5.171, 5.089], "LDA": [5.358, 5.128, 5.044]}, "what_explains_them_in_r²SCAN+rVV10": {"angles_deg": [90.2, 99.4, 90.0], "volume_per_cation_site_A3": 35.08, "density_g_per_cm3": 9.878, "by_element": {"Ba": {"coordination": 5.7, "bond_A": 2.535, "bader_charge_e": 1.54, "mean_born_charge_e": 2.89, "shift_against_O_pm_per_MV_per_cm": 0.81}, "Hf": {"coordination": 6.5, "bond_A": 2.127, "bader_charge_e": 2.72, "mean_born_charge_e": 5.11, "shift_against_O_pm_per_MV_per_cm": 0.59}, "O": {"coordination": 3.3, "bond_A": 2.13, "bader_charge_e": -1.36, "mean_born_charge_e": -2.56}}, "mean_stress_in_the_plane_GPa": 3.2, "vacancies'_and_guest_anions'_sites": [{"what": "anion vacancy", "bonded_sites": ["Ba", "Hf", "Hf"], "nearest_dopant_A": 2.1}], "effective_polar_frequency_per_cm": 329, "ions'_part_of_the_permittivity_33": {"linear": 14.9, "between fields of ±1 MV/cm": 14.9}}}}, "changes": {"from": "HfO2 with Ba on 3.12% of the cation sites and compensating vacancies on 1.56% of the O sites, as a (001) film at 0% biaxial strain", "the polar phase's static permittivity normal to the film": {"r²SCAN+rVV10": 6.1, "PBEsol": 7.5, "LDA": 3.6, "methods_agree_on_the_sign": "yes"}, "the polar phase's e33, in C/m²": {"r²SCAN+rVV10": -1.71, "PBEsol": -1.99, "LDA": -0.93, "methods_agree_on_the_sign": "yes"}, "the polar phase's d33 with its plane clamped, in pm/V": {"r²SCAN+rVV10": -7.47, "PBEsol": -10.59, "LDA": -3.64, "methods_agree_on_the_sign": "yes"}}, "r²SCAN+rVV10_structure_of_the_polar_phase": {"cell_A": [[10.821, 0.0, 0.0], [0.0, 10.339, 0.0], [0.041, -0.028, 9.993]], "fractional_positions": {"Ba": "0.0094 0.0257 0.0172", "Hf": "0.9820 0.9917 0.4967; 0.0134 0.7609 0.7549; 0.0147 0.7510 0.2443; 0.9767 0.4901 0.9929; 0.9788 0.5024 0.5040; 0.0166 0.2592 0.7429; 0.0095 0.2700 0.2749; 0.7701 0.9918 0.7499; 0.7614 0.9903 0.2497; 0.7395 0.7599 0.0028; 0.7328 0.7588 0.4994; 0.7623 0.4919 0.7499; 0.7636 0.4921 0.2486; 0.7245 0.2533 0.9954; 0.7269 0.2508 0.4972; 0.4857 0.9879 0.9994; 0.4812 0.9893 0.5016; 0.5195 0.7569 0.7520; 0.5150 0.7550 0.2503; 0.4877 0.4959 0.9987; 0.4847 0.4944 0.4961; 0.5140 0.2550 0.7474; 0.5117 0.2546 0.2503; 0.2652 0.9850 0.7548; 0.2654 0.9867 0.2549; 0.2377 0.7482 0.9952; 0.2284 0.7548 0.4987; 0.2698 0.4958 0.7433; 0.2640 0.4876 0.2485; 0.2521 0.2617 0.9893; 0.2355 0.2515 0.4993", "O": "0.8589 0.8534 0.8708; 0.8921 0.8610 0.6259; 0.8554 0.8643 0.3816; 0.8774 0.8393 0.1347; 0.9293 0.5920 0.8230; 0.8150 0.5962 0.5748; 0.9273 0.5916 0.3264; 0.8135 0.5855 0.0726; 0.8515 0.3606 0.8793; 0.8943 0.3677 0.6294; 0.8572 0.3577 0.3799; 0.9007 0.3546 0.1298; 0.9196 0.1052 0.7978; 0.8126 0.0893 0.5612; 0.9327 0.0921 0.3112; 0.7951 0.0989 0.0809; 0.6122 0.8907 0.8786; 0.6401 0.8881 0.6273; 0.6055 0.8870 0.3777; 0.6374 0.8891 0.1275; 0.6794 0.6538 0.8258; 0.5666 0.6548 0.5745; 0.6795 0.6533 0.3249; 0.5678 0.6561 0.0759; 0.6049 0.3893 0.8740; 0.6427 0.3857 0.6259; 0.6068 0.3882 0.3754; 0.6412 0.3865 0.1267; 0.6727 0.1531 0.8221; 0.5638 0.1533 0.5733; 0.6733 0.1536 0.3245; 0.5527 0.1571 0.0727; 0.3672 0.8553 0.8804; 0.3902 0.8606 0.6314; 0.3576 0.8551 0.3809; 0.3960 0.8636 0.1310; 0.4309 0.5961 0.8258; 0.3186 0.5947 0.5724; 0.4287 0.5889 0.3203; 0.3167 0.5847 0.0736; 0.3637 0.3621 0.8677; 0.3956 0.3608 0.6199; 0.3561 0.3551 0.3709; 0.3943 0.3590 0.1202; 0.4227 0.0969 0.8310; 0.3156 0.0925 0.5788; 0.4259 0.0912 0.3265; 0.2935 0.0893 0.0765; 0.1279 0.8750 0.8708; 0.1378 0.8932 0.6232; 0.1046 0.8846 0.3755; 0.1557 0.8616 0.1379; 0.1776 0.6443 0.8254; 0.0670 0.6567 0.5797; 0.1794 0.6473 0.3301; 0.0696 0.6389 0.0784; 0.1078 0.3800 0.8875; 0.1493 0.3828 0.6327; 0.1082 0.3963 0.3862; 0.1473 0.3471 0.1381; 0.1730 0.1478 0.8340; 0.0644 0.1612 0.5651; 0.1734 0.1499 0.3252"}}, "notes_on_the_results": {"doubts": ["The polar phase's softest strain has a modulus of 35 GPa in r²SCAN+rVV10, 26 GPa in PBEsol and 55 GPa in LDA, so the constants d that involve it are uncertain."]}, "run_times": ["one phase's search with PET-MAD, and its r²SCAN+rVV10 relaxations in our DFT code, 3 runs (95 atoms): 402 to 1,576 s each on 4 vCPUs (AMD EPYC).", "one phase's search with PET-MAD, and its r²SCAN+rVV10 relaxations in our DFT code, 3 runs (95 atoms): 606 to 2,092 s each on 8 vCPUs (AMD EPYC).", "one phase's r²SCAN+rVV10 relaxations in our DFT code as a clamped film, with starts and steps from PET-MAD, 3 runs (95 atoms): 173 to 547 s each on 8 vCPUs (Intel Xeon).", "r²SCAN+rVV10 relaxations and responses to fields and strains, for 2 phases, in our DFT code (95 atoms): 4,321 s on 16 vCPUs (Intel Xeon).", "the phases relaxed again in r²SCAN, in our DFT code, with steps from PET-MAD (95 atoms): 272 s on 8 vCPUs (Intel Xeon).", "r²SCAN relaxations and responses to fields and strains, for 1 phase, in our DFT code (95 atoms): 945 s on 16 vCPUs (Intel Xeon).", "the phases relaxed again in PBEsol, in our DFT code, with steps from PET-MAD (95 atoms): 124 s on 8 vCPUs (Intel Xeon).", "PBEsol relaxations and responses to fields and strains, for 2 phases, in our DFT code (95 atoms): 1,015 s on 16 vCPUs (AMD EPYC 9R45).", "the phases relaxed again in LDA, in our DFT code, with steps from PET-MAD (95 atoms): 154 s on 8 vCPUs (Intel Xeon).", "LDA relaxations and responses to fields and strains, for 2 phases, in our DFT code (95 atoms): 1,967 s on 16 vCPUs (Intel Xeon).", "HSE06 single points in our DFT code, with a search for lower electronic states (95 atoms): 23 s on one H100."]}